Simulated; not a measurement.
{"formula": "Pd4Au5Zn2", "space_group": "P2/m", "property": "orbital make-up of the electronic states", "method": {"name": "r²SCAN, with Löwdin's projections of the states", "program": "our DFT code", "known_error": "In our tests on 61 crystals, our DFT code and VASP agreed within 0.05 eV on a centre and 1 point on a share nine times in ten, but another choice of orbitals often changes a share by 10 to 60% of itself, and typically moves a centre by 0.1 eV, or by 0.3 for an early metal's d and 0.7 for a metal's p."}, "notes": ["Our DFT code projects the states on free atoms' orbitals, made orthogonal by Löwdin's method, and our own script averages over energy, so counts and shares are approximate.", "A shell's centre is the mean energy of the middle 80% of its filled states, over all its element's atoms, and its marks are the means around their 10% and 90% points. Its count includes its share of the bonds, so a formally empty shell has one too.", "In our tests against measurement (in arXiv:1505.05245 and arXiv:2007.11150), r²SCAN put the d states of Zn and Cd 1.6 to 3.2 eV too high.", "Energies are from the Fermi level, and states are counted down to −12 eV, or −17 for Zn 3d. A shell may have gaps between its marks, so its centre is a mean and needn't be a level. Weight in a distant band can pull a mark far out, and the centre too.", "Densities of states are of both spins, and are converged to about 5%, except beside narrow peaks and in dips. Those at the Fermi level are averaged over about 0.1 eV, so beside a steep edge they take in its tail.", "These states are calculated without spin–orbit coupling, which would split Au 5d."], "caution": "Some of these results are doubtful; see the notes after them.", "values": {"filled_shells": {"Pd 4d": {"electrons_per_atom": 9.5, "centre_eV": -2.57, "lower_mark_eV": -5.1, "upper_mark_eV": -1.1}, "Au 5d": {"electrons_per_atom": 9.8, "centre_eV": -4.12, "lower_mark_eV": -5.8, "upper_mark_eV": -1.9}, "Zn 3d": {"electrons_per_atom": 10.0, "centre_eV": -7.45, "lower_mark_eV": -7.8, "upper_mark_eV": -6.4}}, "states_at_the_fermi_level_per_eV_per_atom": 0.27, "mean_states_per_eV_per_atom_in_ranges_from_the_fermi_level": {"−1.5 to 0 eV": 0.76, "−0.3 to 0 eV": 0.31, "0 to 0.3 eV": 0.29, "0 to 1.5 eV": 0.29}, "shares_at_the_fermi_level_percent": {"Pd 4d": 29, "Au 5d": 15, "the rest": 55}, "states_at_the_fermi_level_per_eV_per_atom_of_its_element": {"Pd 4d": 0.22, "Au 5d": 0.091, "Zn 3d": 0.005}}, "structure": {"cell": {"a": 7.018, "b": 2.86, "c": 8.816, "beta": 94.4}, "sites": [["Pd", "2m", 0.2663, 0, 0.5649], ["Pd", "2m", 0.3149, 0, 0.1271], ["Au", "1b", 0, 0.5, 0], ["Au", "2n", 0.0471, 0.5, 0.3229], ["Au", "2n", 0.3319, 0.5, 0.8482], ["Zn", "2n", 0.4234, 0.5, 0.3609]], "relaxed_in": "r²SCAN", "starting_structure": "a calculated one from the Alexandria database"}, "ground_state": {"method": "r²SCAN", "program": "our DFT code", "energy_above_hull_meV_per_atom": 57, "magnetic_order": "none"}, "notes_on_the_results": {"notes": ["Within 1.5 eV of the Fermi level the density of states, per eV and atom and averaged over about 0.1 eV, is highest (1.82) at the lower end of that range. Within 1.5 eV of the Fermi level it is lowest (0.27) at +1.35 eV.", "The rest of the states lies in shells that aren't named, such as most elements' outer s, or in no orbital, as between the atoms. At the Fermi level it is so large that the named shells are a poor description. Most metals' empty p shells aren't projected on, so their neighbours' counts and shares take in part of that weight."]}, "run_times": {"this_property": ["Our DFT code, r²SCAN single point with density of states (11 atoms, 240 k-points, 1,840-point k-mesh for the density of states): 40 s on 16 vCPUs (AMD EPYC)."]}}